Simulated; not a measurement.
{"formula": "Sc2FePd9", "space_group": "P4/mmm", "property": "relaxed structure and formation energy", "method": {"name": "r²SCAN", "program": "dft", "known_error": "On magnetic metals in our tests, it missed measured formation enthalpies by 0.08 eV per atom and volumes by 2% on average. Its competing phases and elements may have used any of our builds. Put on one zero, their energies agreed within 0.13 meV per atom in nine of ten, but about one magnetic run in fifty ended in another state."}, "notes": ["A learned potential took the relaxation's first steps, and DFT finished it. No distortion of lower symmetry was looked for, except any that an order of spins or orbitals brings, so the crystal may be unstable against one.", "The hull is built from a list of measured and predicted phases of these elements, in the same method. Most of those were relaxed by a learned potential and then loosely by DFT, which in a few left the potential's cell as it was.", "In our tests the cohesive energies of 22 transition metals missed by 0.4 eV per atom on average, and a compound carries its elements' errors in proportion.", "The states at the Fermi level are averaged over about 0.1 eV.", "A label such as Pd1 counts that element's sites, in the structure's order.", "Our list of phases has no other structure of this formula, so none was compared.", "r²SCAN puts the magnetic metals Cr, Fe and Co too low in energy beside many of their compounds, so one that has been made can seem unstable, most of all where that element is among its competing phases. In our tests, the formation energies of CoSb, Co₂P, Zr₂Co, HfCo₂, FeGe, FeSi and Cr₃Si lay about 0.1 to 0.2 eV per atom above measured ones, but those of Pt's alloys with Cr or Fe (CrPt₃, FePt, FePt₃ and Fe₃Pt) lay about as far below.", "r²SCAN can give a metal moments that are too large, or that the real one lacks, and can choose the wrong order."], "caution": "Some of these results are doubtful; see the notes after them.", "structure": {"cell": {"a": 3.938, "c": 11.81}, "sites": [["Sc", "2g", 0, 0, 0.3302], ["Fe", "1a", 0, 0, 0], ["Pd", "1c", 0.5, 0.5, 0], ["Pd", "2e", 0, 0.5, 0.5], ["Pd", "2h", 0.5, 0.5, 0.3302], ["Pd", "4i", 0, 0.5, 0.159]], "relaxed_in": "r²SCAN", "before_relaxation": {"source": "a calculated one from the Alexandria database", "space_group": "P4/mmm", "cell": {"a": 3.971, "c": 11.899}, "sites": [["Sc", "2g", 0, 0, 0.3304], ["Fe", "1a", 0, 0, 0], ["Pd", "1c", 0.5, 0.5, 0], ["Pd", "2e", 0, 0.5, 0.5], ["Pd", "2h", 0.5, 0.5, 0.3299], ["Pd", "4i", 0, 0.5, 0.1591]]}}, "values": {"formation_energy_eV_per_atom": -0.62, "energy_above_hull_meV_per_atom": 10, "cohesive_energy_eV_per_atom": 4.76, "band_gap_eV": 0.0, "states_at_fermi_level_per_eV_per_atom": 0.62, "unenhanced_sommerfeld_coefficient_mJ_per_K2_per_mol_of_atoms": 1.45, "density_g_per_cm3": 10.01, "volume_Å3_per_atom": 15.26, "magnetic_order": "ferromagnetic", "kind_of_order_is_decided_in_this_method": false, "net_moment_μB_per_formula_unit": 4.49, "dimensions_of_bonding": 3, "is_polar": false, "nearest_neighbours_Å": {"Fe–Pd": 2.72, "Pd–Pd": 2.72, "Sc–Pd": 2.78}, "neighbours": {"Sc": "12 Pd (4 at 2.78, 4 at 2.81 and 4 at 2.82 Å) [cuboctahedron]", "Fe": "12 Pd (8 at 2.72 and 4 at 2.78 Å) [cuboctahedron]", "Pd1": "8 Pd at 2.72 Å and 4 Fe at 2.78 Å [cuboctahedron]", "Pd2": "8 Pd (4 at 2.78 and 4 at 2.81 Å) and 4 Sc at 2.81 Å [cuboctahedron]", "Pd3": "4 Sc at 2.78 Å and 8 Pd (4 at 2.81 and 4 at 2.82 Å) [cuboctahedron]", "Pd4": "2 Fe at 2.72 Å, 8 Pd (2 at 2.72, 4 at 2.78 and 2 at 2.82 Å) and 2 Sc at 2.82 Å [cuboctahedron]"}, "shortest_distances_of_other_pairs_Å": {"Sc–Fe": 3.9, "Sc–Sc": 3.94, "Fe–Fe": 3.94}, "lowest_mixture_of_other_formulas": [{"formula": "ScPd3", "space_group": "Pm-3m", "share_of_atoms": 0.667, "formation_energy_eV_per_atom": -0.867, "structure_is_from": "the Materials Project"}, {"formula": "Fe2Pd7", "space_group": "Fmmm", "share_of_atoms": 0.25, "formation_energy_eV_per_atom": -0.157, "structure_is_by_analogy": true}, {"formula": "FePd2", "space_group": "I4/mmm", "share_of_atoms": 0.083, "formation_energy_eV_per_atom": -0.161, "structure_is_from": "Alexandria"}], "energy_above_that_mixture_meV_per_atom": 10}, "notes_on_the_results": {"notes": ["The formation energy is relative to hcp Sc (ferromagnetic in r²SCAN, unlike the real metal; the moments lower that metal by about 40 meV per Sc atom), ferromagnetic bcc Fe and fcc Pd (ferromagnetic in r²SCAN, unlike the real metal; the moments lower that metal by about 10 meV per Pd atom).", "The magnetic order is undecided, since the lowest states are too close to rank with confidence."]}, "run_times": {"relaxation_and_ground_state": ["The learned potential PET-OMat, first guess at the structure, which DFT may not use (12 atoms): 13 s on 4 vCPUs (AMD EPYC).", "r²SCAN single point, 3 runs (12 atoms): from 12 s (50 k-points, spin-polarised) to 20 s (256 k-points, spin-polarised, light settings) on 4 vCPUs (AMD EPYC), summing to 45 s.", "r²SCAN single point, 9 runs (spin-polarised): from 15 s (24 atoms, 128 k-points, light settings) to 64 s (48 atoms, 64 k-points, light settings) on 16 vCPUs (AMD EPYC), summing to 4.2 min.", "r²SCAN relaxation (12 atoms, 196 k-points, spin-polarised, 5 steps): 14 s on 16 vCPUs (AMD EPYC).", "r²SCAN single point with band energies (12 atoms, 648 k-points, bands at 126 k-points, spin-polarised): 29 s on 16 vCPUs (AMD EPYC).", "Together these used 83 vCPU-minutes."]}}